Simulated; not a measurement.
{"formula": "PdH", "space_group": "Fm-3m", "property": "relaxed structure and ground state", "method": {"name": "AM05", "program": "VASP 6.6.1", "in_general": "The crystal is relaxed with density functional theory in VASP, a plane-wave PAW code, using AM05, a GGA functional, with spin. DFT starts from a learned potential's guess (PET-MAD or PET-OMat) where that lies near the starting structure, and from the starting structure too where the guess goes far. A few collinear magnetic orders are tried wherever a moment survives, and the relaxation keeps the starting symmetry unless such an order lowers it. All this is at 0 K, for perfectly ordered crystals, without zero-point energy, spin–orbit coupling, a Hubbard U or long-range dispersion forces. VASP gives the energies, forces and stresses, and our own optimiser moves the atoms and the cell, with the stress corrected for the finite cutoff.", "caveats": ["H₂ and N₂ may have been run in smaller boxes in this functional, which moves their energies by about 4 and 3 meV per atom."]}, "structure": {"cell": {"a": 4.065}, "sites": [["Pd", "4a", 0, 0, 0], ["H", "4b", 0.5, 0.5, 0.5]], "relaxed_in": "AM05", "starting_structure": "a measured one from the Crystallography Open Database", "before_relaxation": {"space_group": "Fm-3m", "cell": {"a": 4.085}, "sites": [["Pd", "4a", 0, 0, 0], ["H", "4b", 0.5, 0.5, 0.5]]}}, "values": {"volume_Å3_per_atom": 8.4, "density_g_per_cm3": 10.62, "formation_energy_eV_per_atom": -0.135, "band_gap_eV": 0.0, "magnetic_order": "none"}, "measured": ["Measured at an unlisted temperature: a = 4.085 Å (Schirber and Morosin, Physical Review B 12, 117, 1975; COD 1539199). The relaxed volume is 1.5% smaller."], "notes_on_the_results": {"notes": ["Relaxed PdH: space group Fm-3m, 2 atoms in the primitive cell, 8.40 Å³ per atom, 10.62 g/cm³", "Neighbours: Pd has 6 H at 2.03 Å and 12 Pd at 2.87 Å [PdH₆ octahedron]. H has 6 Pd at 2.03 Å.", "Formation energy: −0.135 eV per atom, from fcc Pd (space group Fm-3m) and H₂ molecules.", "Magnetism: no moments. No lower state came from starting with parallel spins.", "Band gap (AM05): none, so it is a metal. The density of states at the Fermi level, averaged over about 0.1 eV, is 0.23 per eV per atom."]}, "run_times": {"this_calculation": ["VASP, AM05 single point, 3 runs (2 atoms, light settings): from 7 s (13×13×13 k-mesh) to 11 s (13×13×13 k-mesh, spin-polarised) on 16 vCPUs, summing to 29 s.", "The learned potential PET-OMat, finite-difference Hessian to precondition DFT's relaxation, 2 runs (2 atoms): 9 to 11 s each on 4 vCPUs (Intel Xeon).", "VASP, AM05 relaxation, 2 runs (2 atoms, 3 steps): 24 s (19×19×19 k-mesh) and 36 s (14×14×14 k-mesh) on 16 vCPUs.", "VASP, AM05 single point with band energies (2 atoms, 14×14×14 k-mesh, bands at 199 k-points): 20 s on 16 vCPUs (AMD EPYC).", "Together these used 30 vCPU-minutes."]}}